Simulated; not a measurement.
{"formula": "VRh2Zn", "space_group": "Pmmm", "property": "magnetic ground state among collinear orders", "method": {"name": "r²SCAN", "program": "dft", "known_error": "On metals of V to Ni other than oxides and halides in our tests, it told rightly whether a magnet has a net moment or is an antiferromagnet in 82 of 96, made strong magnets' net moments 14% too large on average, and gave moments to 13 of 22 that have no magnetic order. Its competing phases and elements may have used any of our builds. Put on one zero, their energies agreed within 0.13 meV per atom in nine of ten, but about one magnetic run in fifty ended in another state."}, "notes": ["The moments are spins alone, and a site's is that within a sphere whose radius is about 0.4 of its atom's shortest bond.", "A label such as Rh1 counts that element's sites, in the structure's order.", "Plain r²SCAN's moments in the antiferromagnetic metals that we tested were about right where the measured ones are large, but 1 to 2 μB too high where those are about 2 μB or less. Plain r²SCAN also gives moments, small or large, to many metals that have no magnetic order."], "caution": "Some of these results are doubtful; see the notes after them.", "values": {"magnetic_order": "antiferromagnetic", "kind_of_order_is_decided_in_this_method": true, "net_moment_μB_per_formula_unit": 0.0, "site_moments_μB": {"V": [1.06, -1.06], "Rh1": [0.08, -0.08]}, "list_of_orders_from_another_structure_or_filling": [{"order": "parallel spins", "energy_meV_per_magnetic_atom": 0}, {"order": "spins opposed in none of the V–V pairs at 2.97 Å, none at 4.19 Å and all at 6.11 Å", "energy_meV_per_magnetic_atom": 4.2}, {"order": "the ground state's order (spins opposed in 1/4 of the V–V pairs at 2.97 Å, half at 4.19 Å and none at 6.11 Å)", "energy_meV_per_magnetic_atom": 27}, {"order": "spins opposed in half of the V–V pairs at 2.97 Å, half at 4.19 Å and all at 6.11 Å", "energy_meV_per_magnetic_atom": 59}]}, "structure": {"cell": {"a": 2.968, "b": 5.89, "c": 6.152}, "sites": [["V", "2m", 0, 0.2292, 0], ["Rh", "2s", 0.5, 0, 0.2611], ["Rh", "2t", 0.5, 0.5, 0.2329], ["Zn", "2n", 0, 0.2653, 0.5]], "relaxed_in": "r²SCAN", "starting_structure": "a calculated one from the Alexandria database"}, "ground_state": {"method": "r²SCAN", "program": "dft", "energy_above_hull_meV_per_atom": 6}, "notes_on_the_results": {"notes": ["By their coarse meshes of k-points, the list's energies can be several meV off.", "The runs in the list of orders had another structure, spin state or filling of the orbitals than the ground state, so their energies don't measure the coupling of its spins.", "The crystal's relaxation began in space group P4/mmm with 4 atoms in the primitive cell, and didn't keep that symmetry.", "Spins are parallel out to 2.97 Å, and opposed in all of the V–V pairs at 3.19 Å and in none at 4.01 Å. The spins form (010) layers 2.7 to 3.2 Å apart, two up and two down. In the usual tetragonal axes of the undistorted crystal, they are (100) layers.", "This is the lowest state found from 13 collinear starts. The list's distances and energies, per V, are from rougher runs with fewer k-points, on the structure to which parallel spins first relaxed. With the two compared states relaxed and with the full k-points, this state lies 6.3 meV per V below parallel spins. The list leaves out further states, from +71 up.", "This order ends lower than in the list, after a relaxation that shifts atoms by up to 0.12 Å.", "Parallel spins gain 24 meV per V by a distortion that changes the crystal's symmetry, to which an opposed order led, and the comparison allows for that."]}}